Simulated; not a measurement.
{"material": "amorphous SiO₂/largely crystalline HfO₂ with an oxide layer of W", "family": "dipole layers between amorphous silica and largely crystalline hafnia", "design": {"dopant": "W", "codopant": null, "share": 50}, "added_cations_1e14_per_cm2": {"W": 7.26}, "method": "Learned potentials made this structure. NEP89 quenched the two films, and PET-MAD relaxed them, and then, with every mass set to 25 u, melted the middle of the stack at 5000 K, held it at 3200 K for 4.5 ps, cooled it to 1400 K in 9 ps and then to 100 K, and relaxed it. r²SCAN at 500 eV (PAW, Γ point, dipole correction) then relaxed it for up to 12 steps, towards 0.12 eV/Å. Atoms tagged 0 stayed where the potentials put them, and those tagged 2 moved as one body. The undoped stacks' and crystalline oxides' values were calculated beforehand in the DFT code, with the same PAW files. A threshold shift is the vacuum step of a blank, which is the same stack with a layer of HfO₂, less this stack's.", "check_against_measurements": "This method missed its check: for six elements, differences between mean shifts were 0.32 V off, where 0.25 was allowed and predicting no change gives 0.44. That supports a large change's direction, and not its size. The other quantities are unchecked. No measured shift was compared for W.", "limits": "There is no silicon channel, gate metal or fixed charge, and the layer was put at the interface by hand. The potentials have no explicit long-range electrostatics. PET-MAD's energies favour large dipoles more than r²SCAN's do, so it probably exaggerates differences between layers. The slab's free faces can set its gap. The melt's height is fixed by an assumed volume for each oxide, which the added thickness mostly repeats.", "note": "This is one small glass. Its step scatters from glass to glass by 0.6 to 1.2 V, depending on the layer, so only the mean of many is a prediction. A state's shares are as the DFT code divides it among the atoms, and another division would give other shares.", "zero_of_the_shifts": "The blank only adds HfO₂ to HfO₂, which should shift nothing, yet its vacuum step lies 0.26 ± 0.05 V from that of the stack with no layer, for an unknown cause. So the zero of these shifts is unsure by about that much, and those from the blank were mostly more negative than the measured ones. This layer's mean shift is negative from the blank and positive from the stack with no layer, so the calculation doesn't show which way it moves a threshold.", "threshold_shift_of_all_cells_V": {"mean": -0.239, "standard_error": 0.08, "cells": 127, "mean_from_the_stack_with_no_layer": 0.022}, "r2SCAN": {"vacuum_step_hafnia_less_silica_eV": -1.229, "slab_gap_eV": 3.294, "highest_filled_state_shares": {"Si": 0.0, "O": 0.94, "Hf": 0.04, "W": 0.01}, "lowest_empty_state_shares": {"Si": 0.01, "O": 0.39, "Hf": 0.02, "W": 0.58}, "threshold_shift_V": -0.279, "largest_force_left_eV_per_angstrom": 0.12, "dopants": {"W": {"effective_coordination_number": 4.17, "oxygen_bond_angstrom": 1.81, "share_of_its_oxygens_on_Si": 0.15, "share_of_its_oxygens_on_Hf": 0.58}}, "Si_O_Si_bridges": 45, "oxygens_on_one_Si": 6, "O_O_bonds": 0}, "structure_from_the_learned_potentials": {"cell_angstrom": [10.5, 10.5, 31.0], "elements": "Si O O O O O O Si O Si O O Si O Si Si O O O O O O O Si O Si Si Si O Si O O Si O Si O O O Si Si O O O O O O Si Si O O O O O O Si Si O O O O O Si Si O O O O Si O Si O Si O Hf Hf O Hf Hf Hf O O Hf Hf O O Hf Hf O Hf O O O O O O O Hf O Hf Hf O O O Hf O O O O O O Hf O O Hf O O O Hf O O O Hf O O O Hf O Hf O O O O O O O Hf Hf O Hf Hf O O O O O O O O O O W O O O W O W O O O O W O O W W O O O O W W O O O O", "tags": "00010101010100010110011010101001110000010110100111100011001011001011111012222121222122121121212221111221221122111111122222211221112121211221211111111111111111111111111111111111", "positions_angstrom": [[4.192, 7.309, 6.417], [10.113, 2.678, 7.093], [5.676, 0.878, 5.295], [7.298, 8.74, 13.954], [7.445, 2.252, 6.8], [6.986, 4.455, 12.857], [2.158, 2.069, 6.571], [8.354, 8.252, 12.76], [2.629, 6.923, 6.189], [2.077, 0.981, 12.279], [1.363, 6.406, 8.517], [5.402, 3.753, 15.136], [7.486, 5.762, 8.751], [6.693, 7.176, 8.638], [5.198, 10.013, 6.114], [8.164, 1.465, 10.543], [8.448, 8.192, 6.55], [7.594, 5.361, 10.298], [1.919, 8.145, 10.529], [10.499, 6.681, 6.149], [5.989, 3.708, 5.427], [3.689, 2.932, 10.513], [3.763, 7.395, 12.19], [3.377, 1.341, 7.367], [2.951, 10.131, 11.937], [1.363, 6.176, 6.889], [9.779, 0.349, 13.027], [5.959, 2.256, 6.177], [7.623, 8.303, 11.318], [1.162, 3.162, 7.253], [6.44, 9.789, 7.135], [9.39, 4.376, 11.985], [1.37, 6.649, 10.119], [9.25, 1.187, 11.724], [8.837, 1.728, 7.397], [5.156, 6.067, 6.057], [8.263, 9.516, 8.953], [6.666, 4.734, 7.797], [5.213, 7.354, 9.255], [10.092, 5.768, 12.447], [4.788, 8.552, 5.51], [4.144, 4.669, 12.404], [2.404, 5.576, 10.755], [4.737, 2.256, 7.277], [7.011, 0.337, 10.699], [1.644, 3.34, 8.808], [6.424, 5.077, 6.203], [7.094, 9.312, 10.161], [9.576, 9.286, 12.672], [2.965, 2.18, 12.914], [2.024, 6.433, 15.492], [8.926, 6.031, 8.068], [8.643, 1.626, 9.005], [3.774, 10.405, 6.783], [4.064, 3.058, 12.091], [7.87, 4.3, 11.478], [4.245, 7.67, 8.014], [7.83, 5.786, 5.702], [5.538, 8.819, 9.945], [1.404, 4.589, 6.566], [0.71, 5.404, 13.558], [2.616, 8.547, 11.955], [8.938, 6.659, 6.557], [8.978, 0.225, 6.785], [0.871, 0.587, 13.238], [2.813, 1.052, 8.864], [0.041, 6.438, 11.012], [2.376, 2.288, 9.8], [1.441, 1.627, 10.926], [3.805, 5.933, 11.459], [7.489, 2.88, 10.872], [8.029, 9.513, 7.343], [8.265, 0.473, 17.113], [9.507, 1.541, 25.279], [4.259, 9.375, 24.178], [0.76, 7.936, 25.702], [6.008, 1.54, 25.279], [4.381, 2.984, 16.834], [9.507, 6.791, 25.278], [5.532, 3.959, 20.0], [2.509, 8.258, 23.885], [7.757, 9.378, 24.181], [2.509, 6.787, 25.275], [4.456, 6.642, 21.64], [0.755, 5.495, 25.644], [0.758, 4.124, 24.176], [9.348, 5.398, 21.426], [7.753, 5.497, 25.651], [2.301, 0.304, 17.52], [0.2, 9.286, 19.369], [7.759, 2.69, 25.705], [0.696, 4.77, 21.964], [6.008, 3.01, 23.89], [7.843, 8.285, 18.069], [7.759, 7.939, 25.705], [4.258, 7.936, 25.704], [7.757, 4.127, 24.179], [7.249, 1.949, 20.533], [9.599, 9.303, 21.083], [5.584, 8.086, 20.829], [6.107, 2.531, 17.625], [2.508, 3.008, 23.884], [4.256, 2.686, 25.703], [5.946, 5.152, 21.592], [7.753, 0.248, 25.654], [9.496, 0.288, 23.694], [4.1, 4.913, 17.556], [2.74, 10.304, 19.444], [0.761, 2.686, 25.703], [2.504, 0.283, 23.693], [2.679, 0.092, 21.365], [7.606, 9.488, 21.976], [8.933, 6.772, 13.016], [9.522, 1.73, 16.085], [4.699, 7.339, 16.227], [3.605, 1.234, 16.438], [10.285, 8.101, 15.404], [0.759, 9.374, 24.177], [9.507, 8.262, 23.89], [6.003, 0.287, 23.694], [0.755, 0.245, 25.646], [4.258, 4.125, 24.176], [2.505, 5.533, 23.692], [2.718, 4.597, 20.008], [4.1, 4.132, 22.076], [6.008, 6.788, 25.278], [6.002, 5.536, 23.692], [7.267, 3.31, 19.038], [1.959, 7.332, 20.791], [0.85, 9.775, 21.985], [4.259, 0.245, 25.649], [8.517, 10.335, 19.677], [6.009, 8.261, 23.89], [4.393, 9.477, 21.94], [9.496, 5.537, 23.693], [6.292, 0.578, 21.448], [2.544, 5.734, 21.65], [9.508, 3.012, 23.89], [2.508, 1.538, 25.276], [0.787, 7.503, 19.228], [4.258, 5.494, 25.648], [7.012, 6.75, 21.057], [9.767, 7.323, 20.887], [7.726, 4.351, 22.128], [8.958, 3.155, 17.521], [8.913, 4.441, 19.784], [7.353, 5.178, 17.819], [4.854, 6.137, 10.225], [2.182, 9.282, 16.18], [9.957, 6.444, 18.211], [7.416, 9.905, 18.308], [4.569, 9.433, 14.316], [0.629, 1.124, 17.079], [0.731, 4.559, 17.015], [1.147, 4.482, 15.287], [5.991, 9.892, 19.718], [4.065, 6.689, 17.67], [8.033, 2.914, 14.885], [9.127, 0.621, 14.451], [6.038, 9.746, 16.691], [3.535, 2.449, 18.705], [9.085, 5.066, 17.386], [6.299, 1.087, 14.489], [9.177, 5.402, 15.691], [1.448, 8.062, 15.076], [6.108, 9.848, 14.896], [5.042, 7.343, 19.043], [2.136, 2.094, 21.026], [2.402, 7.324, 17.994], [4.496, 1.514, 21.272], [6.524, 3.051, 14.01], [3.559, 3.012, 20.395], [5.464, 2.401, 12.54], [1.64, 8.334, 13.257], [2.763, 3.82, 15.392], [0.213, 3.009, 14.908]]}, "structure_after_r2SCAN": {"cell_angstrom": [10.5, 10.5, 31.0], "elements": "Si O O O O O O Si O Si O O Si O Si Si O O O O O O O Si O Si Si Si O Si O O Si O Si O O O Si Si O O O O O O Si Si O O O O O O Si Si O O O O O Si Si O O O O Si O Si O Si O Hf Hf O Hf Hf Hf O O Hf Hf O O Hf Hf O Hf O O O O O O O Hf O Hf Hf O O O Hf O O O O O O Hf O O Hf O O O Hf O O O Hf O O O Hf O Hf O O O O O O O Hf Hf O Hf Hf O O O O O O O O O O W O O O W O W O O O O W O O W W O O O O W W O O O O", "tags": "00010101010100010110011010101001110000010110100111100011001011001011111012222121222122121121212221111221221122111111122222211221112121211221211111111111111111111111111111111111", "positions_angstrom": [[4.192, 7.309, 6.417], [10.113, 2.678, 7.093], [5.676, 0.878, 5.295], [7.236, 8.881, 13.918], [7.445, 2.252, 6.8], [6.91, 4.583, 12.772], [2.158, 2.069, 6.571], [8.304, 8.342, 12.755], [2.629, 6.923, 6.189], [2.075, 1.012, 12.274], [1.363, 6.406, 8.517], [5.335, 3.973, 15.028], [7.486, 5.762, 8.751], [6.693, 7.176, 8.638], [5.198, 10.013, 6.114], [8.168, 1.489, 10.534], [8.448, 8.192, 6.55], [7.596, 5.383, 10.287], [1.894, 8.185, 10.51], [10.499, 6.681, 6.149], [5.989, 3.708, 5.427], [3.675, 2.958, 10.5], [3.733, 7.445, 12.183], [3.377, 1.341, 7.367], [2.943, 10.173, 11.897], [1.363, 6.176, 6.889], [9.771, 0.443, 12.979], [5.959, 2.256, 6.177], [7.591, 8.323, 11.308], [1.162, 3.162, 7.253], [6.44, 9.789, 7.135], [9.368, 4.452, 12.012], [1.337, 6.691, 10.11], [9.319, 1.243, 11.638], [8.837, 1.728, 7.397], [5.156, 6.067, 6.057], [8.263, 9.516, 8.953], [6.666, 4.734, 7.797], [5.213, 7.354, 9.255], [10.047, 5.873, 12.423], [4.788, 8.552, 5.51], [4.084, 4.707, 12.406], [2.362, 5.627, 10.769], [4.737, 2.256, 7.277], [7.019, 0.358, 10.708], [1.644, 3.34, 8.808], [6.424, 5.077, 6.203], [7.081, 9.335, 10.151], [9.513, 9.384, 12.649], [2.956, 2.211, 12.918], [1.617, 6.699, 15.604], [8.926, 6.031, 8.068], [8.643, 1.626, 9.005], [3.774, 10.405, 6.783], [4.025, 3.104, 12.077], [7.868, 4.342, 11.468], [4.245, 7.67, 8.014], [7.83, 5.786, 5.702], [5.53, 8.835, 9.923], [1.404, 4.589, 6.566], [0.693, 5.56, 13.507], [2.593, 8.595, 11.93], [8.938, 6.659, 6.557], [8.978, 0.225, 6.785], [0.871, 0.602, 13.235], [2.813, 1.052, 8.864], [-0.017, 6.505, 10.968], [2.375, 2.291, 9.794], [1.436, 1.657, 10.926], [3.768, 5.977, 11.464], [7.506, 2.901, 10.908], [8.029, 9.513, 7.343], [8.142, 0.614, 16.831], [9.22, 1.975, 25.011], [3.972, 9.808, 23.91], [0.474, 8.369, 25.435], [5.721, 1.973, 25.012], [4.307, 3.281, 16.721], [9.22, 7.224, 25.01], [5.3, 4.332, 19.749], [2.222, 8.692, 23.618], [7.47, 9.811, 23.914], [2.222, 7.221, 25.007], [4.244, 7.076, 21.302], [0.468, 5.928, 25.377], [0.471, 4.558, 23.909], [9.047, 5.889, 21.18], [7.466, 5.931, 25.384], [2.245, 0.68, 17.324], [-0.091, 9.73, 19.096], [7.472, 3.123, 25.437], [0.424, 5.276, 21.694], [5.722, 3.444, 23.622], [7.725, 8.677, 18.281], [7.473, 8.372, 25.438], [3.971, 8.369, 25.436], [7.47, 4.561, 23.912], [6.982, 2.417, 20.537], [9.322, 9.795, 20.777], [5.479, 8.508, 20.618], [5.985, 2.686, 17.572], [2.222, 3.441, 23.617], [3.969, 3.12, 25.436], [5.677, 5.542, 21.324], [7.466, 0.682, 25.386], [9.209, 0.722, 23.426], [4.083, 5.25, 17.422], [2.53, 10.632, 19.245], [0.474, 3.12, 25.435], [2.217, 0.717, 23.425], [2.413, 0.498, 21.135], [7.266, 9.836, 21.679], [8.896, 6.869, 13.019], [9.416, 1.976, 15.977], [4.386, 7.656, 15.993], [3.584, 1.545, 16.215], [10.089, 8.552, 15.282], [0.472, 9.808, 23.909], [9.22, 8.696, 23.622], [5.717, 0.72, 23.426], [0.468, 0.678, 25.379], [3.971, 4.558, 23.909], [2.218, 5.967, 23.424], [2.456, 5.017, 19.748], [3.815, 4.56, 21.813], [5.722, 7.221, 25.011], [5.715, 5.97, 23.424], [7.113, 3.609, 18.924], [1.686, 7.825, 20.641], [0.555, 10.228, 21.718], [3.972, 0.678, 25.382], [8.27, 11.011, 19.461], [5.722, 8.694, 23.622], [4.147, 9.903, 21.69], [9.209, 5.971, 23.425], [5.957, 1.002, 21.259], [2.283, 6.189, 21.39], [9.221, 3.445, 23.622], [2.222, 1.972, 25.009], [0.567, 7.957, 19.036], [3.971, 5.927, 25.38], [6.854, 7.101, 20.849], [9.527, 7.8, 20.627], [7.461, 4.768, 21.864], [8.772, 3.344, 17.452], [8.772, 4.81, 19.566], [7.273, 5.438, 17.604], [4.832, 6.156, 10.238], [2.05, 9.561, 16.102], [9.865, 6.742, 18.03], [7.222, 10.295, 18.159], [4.522, 9.705, 14.164], [0.551, 1.44, 16.928], [0.572, 4.611, 17.04], [0.988, 4.689, 15.286], [5.742, 10.356, 19.494], [3.947, 7.026, 17.523], [7.977, 3.172, 14.817], [9.075, 0.848, 14.338], [5.874, 9.906, 16.608], [3.25, 2.767, 18.472], [9.031, 5.279, 17.302], [6.315, 1.271, 14.475], [9.243, 5.568, 15.588], [1.257, 8.338, 15.038], [6.048, 10.027, 14.816], [5.024, 7.762, 18.779], [1.832, 2.515, 20.746], [2.3, 7.6, 17.975], [4.183, 1.948, 21.06], [6.46, 3.201, 13.949], [3.261, 3.427, 20.148], [5.443, 2.471, 12.494], [1.601, 8.4, 13.224], [2.652, 4.144, 15.375], [0.156, 3.195, 14.78]]}, "run_times": ["melt and quench of 2 cells with the learned potential PET-MAD, 64 runs (176 atoms): 2,266 to 5,828 s each on 4 vCPUs (AMD EPYC, Intel Xeon).", "r²SCAN relaxation, 126 runs (176 atoms): 113 to 816 s each on 16 vCPUs (AMD EPYC, Intel Xeon).", "HSE06 single point, 4 runs (176 atoms): 574 to 992 s each on 16 vCPUs (AMD EPYC, Intel Xeon).", "r²SCAN relaxation (176 atoms): 554 s on 16 vCPUs (AMD EPYC)."]}